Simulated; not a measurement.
{"formula": "NiS6F2", "space_group": "C2/m", "property": "band gap", "method": {"name": "HSE06, without phonons or spin–orbit coupling", "program": "dft", "known_error": "In our tests on 44 magnetic insulators of 3d metals, HSE06 missed the measured gap, mostly an edge of absorption, by 0.7 eV on average, and was usually too wide."}, "notes": ["Whether the gap is direct is judged in the zone of the magnetic cell, which is twice as large as the crystal's primitive cell and folds its bands.", "The remaining notes are on the crystal's structure and ground state.", "r²SCAN+rVV10 can choose the wrong magnetic order, or give one to a crystal that really has none."], "structure": {"cell": {"a": 8.356, "b": 10.704, "c": 3.475, "beta": 92.2}, "sites": [["Ni", "2a", 0, 0, 0], ["S", "4i", 0.2809, 0, 0.1286], ["S", "8j", 0.1111, 0.3466, 0.1308], ["F", "4h", 0, 0.1131, 0.5]], "relaxed_in": "r²SCAN+rVV10", "starting_structure": "a calculated one from the Alexandria database"}, "values": {"band_gap_eV": 2.34, "gap_type": "indirect", "least_direct_gap_eV": 2.51}, "ground_state": {"method": "r²SCAN+rVV10", "program": "dft", "energy_above_hull_meV_per_atom": 212, "band_gap_eV": 1.34, "magnetic_order": "antiferromagnetic"}, "run_times": {"this_property": ["HSE06 single point with band energies (18 atoms, 3×3×3 k-mesh, bands at 10 k-points, spin-polarised): 43 s on 16 vCPUs (AMD EPYC)."]}}